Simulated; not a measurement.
{"formula": "ZrVAl", "space_group": "Imma", "property": "electric field gradients and quadrupole couplings", "method": {"name": "r²SCAN", "program": "dft", "known_error": "In our tests on 74 crystals, none a known magnet or with a U, 83 quadrupole couplings lay typically 10% from the measured ones, but small ones can be far off, and in four salts with nearly degenerate d orbitals Fe's Mössbauer splittings were mostly 1.6 to 3 times too large."}, "notes": ["The gradients are for atoms at rest. Vzz is the tensor's principal value of largest size. A coupling is the size of eQVzz/h, for the isotope's tabulated quadrupole moment Q (Stone, IAEA, INDC(NDS)-0833, 2021).", "The remaining notes are on the crystal's structure and ground state.", "r²SCAN can give a metal moments that are too large, or that the real one lacks, and can choose the wrong order.", "r²SCAN's large moments on V made several metals' volumes over 5% too large in our tests."], "caution": "Some of these results are doubtful; see the notes after them.", "structure": {"cell": {"a": 5.261, "b": 5.375, "c": 7.592}, "sites": [["Zr", "4e", 0, 0.25, 0.6147], ["V", "4c", 0.25, 0.25, 0.25], ["Al", "4a", 0, 0, 0]], "relaxed_in": "r²SCAN", "starting_structure": "a calculated one from the Alexandria database"}, "values": {"sites": {"Zr": {"Vzz_1e21_V_per_m2": -4.28, "asymmetry": 0.23, "isotope": "91Zr", "quadrupole_coupling_size_MHz": 18.2, "highest_NQR_line_MHz": 5.4}, "V": {"Vzz_1e21_V_per_m2": -1.56, "asymmetry": 0.3, "isotope": "51V", "quadrupole_coupling_size_MHz": 1.96, "highest_NQR_line_MHz": 0.415}, "Al": {"Vzz_1e21_V_per_m2": 2.71, "asymmetry": 0.49, "Vzz_axis": "at 87° to its shortest bond (to V)", "isotope": "27Al", "quadrupole_coupling_size_MHz": 9.61, "highest_NQR_line_MHz": 2.76}}}, "ground_state": {"method": "r²SCAN", "program": "dft", "energy_above_hull_meV_per_atom": 37, "magnetic_order": "ferrimagnetic"}, "notes_on_the_results": {"notes": ["By Löwdin's projections, Al's p orbital along the axis of Vzz holds 0.77 electrons, and the two across it 0.96 each on average. These counts move charge from anions to cations, so they compare only between sites with like neighbours, and to about 0.03 electron. In our tests an imbalance of under 0.2 electron followed the gradient poorly.", "At Zr and V, a coarser mesh of k-points may change the gradient by up to a quarter, or by 0.04 × 10²¹ V/m² where it is small.", "The gradients are those of the magnetic state, whose order, uneven filling of the orbitals or slight distortion can give a site a gradient or an asymmetry that the structure's symmetry forbids. Where it makes a site's atoms differ, the largest is given. Vzz runs from −1.56 to −0.63 at V. An NQR line leaves out the hyperfine field of that order, which would split it.", "The remaining notes are on the crystal's structure and ground state.", "In its magnetic order, a distortion shifts atoms by up to 0.01 Å, which is averaged out in the structure that is given."]}, "run_times": {"this_property": ["r²SCAN single point with electric field gradients, 2 runs (12 atoms, spin-polarised): 37 s (420 k-points) and 66 s (864 k-points) on 16 vCPUs (AMD EPYC).", "r²SCAN single point (12 atoms, 420 k-points, spin-polarised): 37 s on 16 vCPUs (AMD EPYC).", "Together these used 37 vCPU-minutes."]}}